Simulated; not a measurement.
{"formula": "CdGa2S4", "space_group": "I-4", "property": "band gap", "method": {"name": "HSE06, without phonons or spin–orbit coupling, but for the values that name the coupling", "program": "dft", "known_error": "In our tests on 150 semiconductors to which it gave 1 to 4 eV, HSE06 missed the measured gap by 0.3 eV on average, and was up to about 1 eV too narrow in ionic ones."}, "caution": "The crystal's structure or ground state is in some doubt; see the notes after the results.", "values": {"band_gap_eV": 3.3, "gap_type": "direct", "valence_top_at": "Γ", "conduction_bottom_at": "Γ", "least_direct_gap_eV": 3.3, "band_gap_with_spin_orbit_eV": 3.27}, "measured": ["The measured band gap is 3.44 eV, the lowest of reported values up to 3.58 eV, at 300 K, taken here to be of the form with space group I-4 (quoted by Venger et al., 2002).", "A measured gap includes the effects of vibrations and of spin–orbit coupling, which usually narrow it, and an optical one is lower again by the exciton's binding. Where the gap is indirect, a value that isn't said to be direct or indirect may be the lowest direct gap.", "Measured: band gap 3.44 eV.", "Measured: band gap 3.44 eV (defect chalcopyrite, 298 K).", "Measured: band gap 3.44 eV (single crystal, photoelectric measurements).", "Measured: smallest direct gap 3.44 eV (optical absorption).", "Measured: smallest direct gap 3.25 eV (thiogallate, 300 K, forbidden transition, optical)."], "structure": {"cell": {"a": 5.6, "c": 10.198}, "sites": [["Cd", "2a", 0, 0, 0], ["Ga", "2b", 0, 0, 0.5], ["Ga", "2c", 0, 0.5, 0.25], ["S", "8g", 0.2332, 0.2271, 0.6354]], "relaxed_in": "r²SCAN", "starting_structure": "a measured one from the Crystallography Open Database"}, "ground_state": {"method": "r²SCAN", "program": "dft", "energy_above_hull_meV_per_atom": 0, "band_gap_eV": 2.73, "magnetic_order": "none"}, "notes_on_the_results": {"notes": ["The gap with spin–orbit coupling is HSE06's, less the 0.03 eV that the coupling takes from the gap in r²SCAN on this structure.", "The remaining notes are on the crystal's structure and ground state.", "Learned potentials relaxed some other structures of this formula and put them higher, and DFT didn't calculate them, so one may still be lower."]}, "run_times": {"this_property": ["HSE06 single point with band energies (7 atoms, 4×4×4 k-mesh, bands at 2 k-points): 18 s on 16 vCPUs (Intel Xeon).", "r²SCAN+SOC single point with band energies (7 atoms, 4×4×4 k-mesh, with a search for the band edges over many further k-points): 15 s on 16 vCPUs (AMD EPYC).", "Together these used 8.8 vCPU-minutes.", "Of these, the runs added for a study of the band edges with spin–orbit coupling (methods run: r²SCAN+SOC) used 4.0 vCPU-minutes.", "A calculation may also rest on runs that weren't added for it."]}}